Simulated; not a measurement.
{"formula": "SrMg", "space_group": "Pm-3m", "property": "optical response and colour of a metal", "method": {"name": "r²SCAN", "program": "dft", "known_error": "In our tests on 21 metals, its reflectance near 633 nm missed the measured one by 4 percentage points in the median, but by 19 to 28 in copper, TiN and AuAl₂, and in an earlier test by 38 in VN."}, "notes": ["The spectrum is that of independent particles, without local fields or spin–orbit coupling. The free electrons' damping isn't calculated, but taken as 0.1 eV. The transitions between bands are smeared by 0.1 eV, and their lifetimes, which would smooth peaks and dips, are left out.", "A reflectance is a flat surface's at normal incidence, and the colour is that of its mirror reflection in daylight. They and ε are means over polarisations. The film is free-standing and has that mean ε, and the sunlight is AM1.5G. The sphere is far smaller than the wavelength, and a value for a range is a mean over photon energy. The dip is the lowest clear local minimum from 390 to 750 nm, and its place is only rough.", "The lowest plasmon is taken as the first energy at which ε₁ rises through zero with an ε₂ under 2, or under 5 if that zero is sharp. The strongest peak of energy loss can lie far higher. Over 8 eV ε₁ often grazes zero, so the plasmon can be many eV wide, and another zero could have counted. Its energy hasn't been tested against measurement."], "values": {"unscreened_plasma_energy_of_free_electrons_eV": 4.71, "lowest_plasmon_eV": 8.16, "interband_onset_eV": null, "reflectance_percent": {"450 nm": 58, "550 nm": 62, "633 nm": 53, "650 nm": 53}, "permittivity_at_633_nm": {"ε1": -3.9, "ε2": 12}, "dip_in_reflectance": {"wavelength_nm": 700, "reflectance_percent": 51}, "interband_ε2": {"0.5 eV": 55, "0.75 eV": 19, "1 eV": 12, "1.25 eV": 8.1, "1.5 eV": 8.2, "2 eV": 12, "3 eV": 4.6, "5 eV": 1.3}, "plasmonic_quality_−ε1/ε2_at_633_nm": 0.32, "colour_CIELAB": {"L*": 82, "a*": -7, "b*": 2, "C*": 7}, "sunlight_absorbed_by_an_opaque_piece_percent": 35, "daylight_through_a_10_nm_film_percent": 37, "absorption_of_a_small_sphere_in_water_um2_per_um3": {"400 to 700 nm": 35, "700 to 1350 nm": 10}, "mean_interband_ε2_from_800_to_2500_nm": 16}, "structure": {"cell": {"a": 4.197}, "sites": [["Sr", "1a", 0, 0, 0], ["Mg", "1b", 0.5, 0.5, 0.5]], "relaxed_in": "r²SCAN", "starting_structure": "a calculated one from the Materials Project"}, "ground_state": {"method": "r²SCAN", "program": "dft", "energy_above_hull_meV_per_atom": 37, "magnetic_order": "none"}, "notes_on_the_results": {"notes": ["With the transitions between bands, the lowest plasmon lies at 8.16 eV, where the mean ε₁ rises through zero and ε₂, with the free electrons' part, is 0.33.", "Up to 8 eV, the mean ε₂ of the transitions between bands has local peaks of 12 at 2.0 eV, 5.7 at 3.6 eV and 1.5 at 6.5 eV. It is already over 1 at 0.3 eV, the lowest energy that is looked at, so no onset is given. A clear window, in which it stays under 1 just above the plasmon, is looked for only where the plasmon lies under 5 eV.", "Between 0.5 and 5 eV, a small sphere of it in water absorbs with its most prominent peak at 4.29 eV, where its cross-section for each volume is 219 μm² per μm³ and ε is −2.8 + 1.8i. The sphere's plasmon needs ε₁ near −3.5 and a small ε₂."]}, "run_times": {"this_property": ["r²SCAN single point with independent-particle optics (2 atoms, 864 k-points, 26 empty bands): 12 s on 4 vCPUs (AMD EPYC)."]}}